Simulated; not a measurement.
{"formula": "NiIn", "space_group": "Pm-3m", "property": "surface energy and work function", "of": {"face": "(1 1 1)", "terminations": ["In, with Ni at 0.90 Å beneath it as cut", "Ni, with In at 0.90 Å beneath it as cut"]}, "method": {"name": "r²SCAN on a slab", "program": "dft", "known_error": "In our r²SCAN tests, work functions were 0.2 eV too low on average and up to 0.7 (37 faces of 16 crystals), and five elements' mean surface energies within 21% of measurement; compounds' are untested."}, "notes": ["The slab has no spin, so any moment that Ni would take up at the face is left out.", "The surface stress is rough: in our test on one face of a metal, it went from 0.8 to 1.9 N/m with the mesh and the thickness.", "The cut breaks 35.7 Ni–In (2.70 Å), 17.9 In–In (3.11 Å) and 17.9 Ni–Ni (3.11 Å) bonds per nm², for the two new faces together.", "The slab's two sides differ, so its energy and stress are their means, and any pair of numbers is in the order of the terminations.", "The slab is bare and stoichiometric. A learned potential (PET-OMat) chose its cut and starting positions, from which r²SCAN relaxed it, with its middle held. A reconstruction may have been missed, and no other thickness was tried.", "The remaining notes are on the crystal's structure and ground state.", "A real form can lie above another if it is made at high pressure or temperature. DFT can also misrank two forms, as r²SCAN puts rutile above anatase, and hcp Co above bcc."], "caution": "The crystal's structure or ground state is in some doubt; see the notes after the results.", "values": {"mean_surface_energy_J_per_m2": 1.31, "work_function_eV": [4.45, 4.49], "mean_tensile_surface_stress_averaged_over_directions_N_per_m": 2.8, "outer_atoms_move_out_from_slab_middle_A": [{"In": 0.07}, {"Ni": -0.36}]}, "structure": {"cell": {"a": 3.114}, "sites": [["Ni", "1a", 0, 0, 0], ["In", "1b", 0.5, 0.5, 0.5]], "relaxed_in": "r²SCAN", "starting_structure": "a calculated one from the Materials Project", "slab": {"atoms": 18, "thickness_A": 16.2, "surface_cell": {"a": 4.4, "b": 4.4, "gamma": 60.0}}}, "ground_state": {"method": "r²SCAN", "program": "dft", "energy_above_hull_meV_per_atom": 106, "magnetic_order": "none"}, "notes_on_the_results": {"notes": ["Another cut of this face gives 1.2 J/m².", "The remaining notes are on the crystal's structure and ground state.", "The crystal lies 106 meV per atom above another structure of this formula, one from the Materials Project in space group P6/mmm."]}, "run_times": {"this_property": ["The learned potential PET-OMat, first guess at the structure, which DFT may not use (2 atoms): 7 s on 4 vCPUs (AMD EPYC).", "The learned potential PET-OMat, screening and relaxations of candidate slabs, 3 runs (at most 112 atoms): from 19 s (1 face) to 56 s (7 faces) on 16 vCPUs (AMD EPYC), summing to 95 s.", "r²SCAN relaxation in a fixed cell, 5 runs (cell with vacuum): from 15 s (14 atoms, 108 k-points, 4 steps) to 51 s (36 atoms, 45 k-points, 5 steps) on 16 vCPUs, summing to 2.1 min.", "r²SCAN single point, 5 runs (cell with vacuum): from 18 s (14 atoms, 234 k-points) to 64 s (36 atoms, 104 k-points) on 16 vCPUs (AMD EPYC), summing to 2.5 min.", "r²SCAN single point, 5 runs: from 16 s (4 atoms, 3,549 k-points) to 95 s (4 atoms, 3,848 k-points) on 4 vCPUs (Intel Xeon), summing to 3.3 min.", "Together these used 1.9 vCPU-hours.", "These runs were for 5 cuts of its faces together."]}}